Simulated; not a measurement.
{"formula": "In4GeSb2Te", "space_group": "I-42m", "property": "surface energy and band edges", "of": {"face": "(1 0 1)", "termination": "half a plane of Te, with In at 0.86 Å beneath it as cut"}, "method": {"name": "r²SCAN+rVV10 on a slab, with HSE06 for the band edges that are marked so", "program": "dft", "known_error": "In our tests on ten faces, ionisation energies were on average 0.4 eV off in HSE06 and 0.8 in r²SCAN, and up to 1.1 and 1.7 too low (MgO), and seven faces' affinities 0.3 and 0.4 eV off on average, and up to 0.9 and 1.2; the surface energy is untested."}, "notes": ["The cut leaves half of one plane on each side, and a face that ends in a whole plane can have very different values.", "The cut breaks 4.3 In–Sb (2.82 Å) and 4.3 In–Te (2.94 Å) bonds per nm², for the two new faces together.", "The slab is bare and stoichiometric. A learned potential (PET-OMat) chose its cut and starting positions, from which r²SCAN+rVV10 relaxed it, with its middle held. A reconstruction may have been missed.", "The remaining notes are on the crystal's structure and ground state.", "Without spin–orbit coupling, a narrow gap in r²SCAN+rVV10 of a compound of Sb, Te, Hg or Tl can be too wide as well as too narrow.", "With spin–orbit coupling a gap in r²SCAN+rVV10 is usually too narrow, so it needn't be nearer the real one than the gap without."], "caution": "Some of these results are doubtful; see the notes after them.", "values": {"surface_energy_J_per_m2": 0.62, "ionisation_energy_eV": 4.94, "electron_affinity_eV": 4.8, "ionisation_energy_hse06_eV": 5.06, "electron_affinity_hse06_eV": 4.67, "gap_at_face_eV": 0.14, "tensile_surface_stress_averaged_over_directions_N_per_m": 0.5, "outer_atoms_move_out_from_slab_middle_A": {"Te": -0.08}}, "structure": {"cell": {"a": 6.442, "c": 12.903}, "sites": [["In", "8i", 0.2283, 0.2283, 0.1225], ["Ge", "2a", 0, 0, 0], ["Sb", "4d", 0, 0.5, 0.25], ["Te", "2b", 0, 0, 0.5]], "relaxed_in": "r²SCAN+rVV10", "starting_structure": "a calculated one from the Materials Project", "slab": {"atoms": 64, "thickness_A": 23.1, "surface_cell": {"a": 6.44, "b": 14.42, "gamma": 90.0}}}, "ground_state": {"method": "r²SCAN+rVV10", "program": "dft", "energy_above_hull_meV_per_atom": 6, "magnetic_order": "none"}, "notes_on_the_results": {"notes": ["Relaxing moves In atoms by up to 1.0 Å, so the values are of a face that has rearranged, and may no longer end as it was cut.", "The values leave out spin–orbit coupling, which takes the crystal's gap from 0.14 to 0.00 eV, and can move both band edges. If it inverts the bands, the real face may have states that cross the gap."]}, "run_times": {"this_property": ["The learned potential PET-OMat, first guess at the structure, which DFT may not use (8 atoms): 12 s on 4 vCPUs (Intel Xeon).", "The learned potential PET-OMat, screening and relaxations of candidate slabs, 3 runs (at most 128 atoms): from 37 s (1 face) to 11 min (13 faces) on 16 vCPUs (Intel Xeon), summing to 13 min.", "r²SCAN+rVV10 single point, 22 runs: from 19 s (16 atoms, 25 k-points, cell with vacuum) to 1.8 min (40 atoms, 49 k-points, cell with vacuum) on 16 vCPUs (AMD EPYC), summing to 18 min.", "r²SCAN+rVV10 single point, 4 runs: from 20 s (8 atoms, 128 k-points) to 48 s (16 atoms, 60 k-points) on 4 vCPUs (AMD EPYC), summing to 1.9 min.", "r²SCAN+rVV10 relaxation in a fixed cell, 8 runs (cell with vacuum): from 26 s (16 atoms, 16 k-points, 5 steps) to 3.8 min (32 atoms, 8 k-points, 20 steps) on 16 vCPUs (AMD EPYC), summing to 15 min.", "r²SCAN+rVV10 single point with band energies, 4 runs (cell with vacuum): from 59 s (24 atoms, 25 k-points, bands at 13 k-points) to 3.2 min (64 atoms, 10 k-points, bands at 14 k-points) on 16 vCPUs (AMD EPYC), summing to 8.5 min.", "r²SCAN+rVV10 single point with band energies (8 atoms, 75 k-points, bands at 1 k-point): 12 s on 4 vCPUs (AMD EPYC).", "HSE06 single point with band energies, 3 runs (8 atoms, 75 k-points): from 45 s (bands at 3 k-points) to 46 s (bands at 2 k-points) on 16 vCPUs (AMD EPYC), summing to 2.3 min.", "HSE06 single point, 3 runs (cell with vacuum): from 5.2 min (16 atoms, 9 k-points) to 38 min (32 atoms, 6 k-points) on 16 vCPUs (AMD EPYC), summing to 56 min.", "HSE06 single point (48 atoms, 6 k-points, cell with vacuum): 2.5 h on 32 vCPUs (AMD EPYC).", "Together these used 110 vCPU-hours.", "These runs were for 6 cuts of its faces together."]}}